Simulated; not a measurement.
{"formula": "TlAgO2", "space_group": "R-3m", "property": "electric field gradients and quadrupole couplings", "method": {"name": "r²SCAN", "program": "dft", "known_error": "In our tests on 74 crystals, 83 quadrupole couplings of various elements lay typically 10% from the measured ones, and within 25% four times in five, though small ones can be far off."}, "notes": ["The gradients are for atoms at rest. Vzz is the tensor's principal value of largest size. A coupling is the size of eQVzz/h, for the isotope's tabulated quadrupole moment Q (Stone, IAEA, INDC(NDS)-0833, 2021).", "Spin–orbit coupling is left out, which can move the gradients at and beside Tl. In our tests it moved some heavy elements' by next to nothing, and Bi's in Bi₂Se₃ by over half.", "We haven't compared a gradient at Tl with measurement, so the known error doesn't cover it.", "The remaining notes are on the crystal's structure and ground state.", "r²SCAN puts Cu's and Ag's filled d levels too high, so such a compound's gap is typically 0.8 to 1.5 eV too narrow, and can close."], "caution": "Some of these results are doubtful; see the notes after them.", "structure": {"cell": {"a": 3.427, "c": 19.199}, "sites": [["Tl", "3a", 0, 0, 0], ["Ag", "3b", 0, 0, 0.5], ["O", "6c", 0, 0, 0.3921]], "relaxed_in": "r²SCAN", "starting_structure": "a calculated one from the Materials Cloud three-dimensional crystals database, as copied in the data set Massive Atomic Diversity"}, "values": {"sites": {"Tl": {"Vzz_1e21_V_per_m2": 13.4, "asymmetry": 0.0}, "Ag": {"Vzz_1e21_V_per_m2": -19.6, "asymmetry": 0.0}, "O": {"Vzz_1e21_V_per_m2": 1.72, "asymmetry": 0.0, "Vzz_axis": "along c (towards a neighbouring Ag)", "isotope": "17O", "quadrupole_coupling_size_MHz": 1.07, "highest_NQR_line_MHz": 0.32}}}, "ground_state": {"method": "r²SCAN", "program": "dft", "energy_above_hull_meV_per_atom": 0, "magnetic_order": "none"}, "notes_on_the_results": {"notes": ["By Löwdin's projections, O's p orbital along the axis of Vzz holds 1.65 electrons, and the two across it 1.66 each on average. These counts move charge from anions to cations, so they compare only between sites with like neighbours, and to about 0.03 electron. In our tests an imbalance of under 0.2 electron followed the gradient poorly.", "At Tl and Ag, a coarser mesh of k-points may change the gradient by up to a quarter, or by 0.04 × 10²¹ V/m² where it is small."]}, "run_times": {"this_property": ["r²SCAN single point with electric field gradients (4 atoms, 17,150 k-points): 12 s on 16 vCPUs (AMD EPYC).", "r²SCAN single point with electric field gradients (4 atoms, 6,250 k-points): 13 s on 4 vCPUs (AMD EPYC).", "r²SCAN single point (4 atoms, 4,000 k-points): 14 s on 4 vCPUs (AMD EPYC).", "Together these used 5.0 vCPU-minutes."]}}